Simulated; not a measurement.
{"formula": "Ti2Mo4Al3C3", "space_group": "C2/c", "property": "plasma frequency and Fermi velocity", "method": {"name": "r²SCAN", "program": "The DFT code and BoltzTraP2 26.3.1", "known_error": "In our tests on 28 metals, its plasma frequencies missed the measured ones by 13% in the median and were mostly too high, most of all in the magnets Fe and FeSn, at 1.7 and 2.6 times the measured."}, "notes": ["BoltzTraP2 interpolated the bands from 1411 irreducible k-points. The sums over the Fermi surface are at 300 K, without spin–orbit coupling. The plasma frequency is Drude's, unscreened. All electrons are taken to have one mean free path λ, which isn't calculated. Correlations that make electrons heavier are left out."], "structure": {"cell": {"a": 9.036, "b": 5.227, "c": 13.847, "beta": 102.55}, "sites": [["Ti", "8f", 0.0539, 0.0841, 0.9095], ["Mo", "8f", 0.1118, 0.4174, 0.0862], ["Mo", "8f", 0.2211, 0.4164, 0.4138], ["Al", "4e", 0, 0.5671, 0.25], ["Al", "8f", 0.1749, 0.0915, 0.2499], ["C", "4c", 0.25, 0.25, 0], ["C", "8f", 0.0819, 0.2451, 0.5]], "relaxed_in": "r²SCAN", "starting_structure": "a calculated one from the Open Quantum Materials Database"}, "values": {"plasma_frequency_eV": 3.1, "rms_fermi_velocity_1e5_m_per_s": 3.4, "resistivity_times_mean_free_path_1e-16_ohm_m2": 18.3, "lowest_plasma_frequency_eV": 2.07, "highest_plasma_frequency_eV": 3.64, "resistivity_times_mean_free_path_along_best_axis_1e-16_ohm_m2": 14.1, "resistivity_times_mean_free_path_along_worst_axis_1e-16_ohm_m2": 35.8}, "ground_state": {"method": "r²SCAN", "program": "dft", "energy_above_hull_meV_per_atom": 100, "magnetic_order": "none"}, "notes_on_the_results": {"notes": ["The plasma frequency is 3.64 eV at 2° from a, 3.35 along b and 2.07 at 2° from the normal to the ab plane, with a root mean square of 3.10. On their own k-mesh, these sums have 0.42 states per eV and atom at the Fermi level.", "The resistivity times λ is 14.1 × 10⁻¹⁶ Ω m² along a, 15.4 along b and 35.8 normal to the ab plane, with a harmonic mean of 18.3."]}, "run_times": {"this_property": ["r²SCAN single point with band energies, 8 runs (24 atoms, 192 k-points): from 18 s (bands at 189 k-points) to 43 s (bands at 70 k-points) on 16 vCPUs, summing to 4.0 min.", "BoltzTraP2, band interpolation and Boltzmann transport, 4 runs (24 atoms, 11 bands): from 4 s (70 irreducible k-points) to 11 s (1,411 irreducible k-points) on 4 vCPUs (AMD EPYC), summing to 24 s.", "Together these used 66 vCPU-minutes."]}}